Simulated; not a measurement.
{"formula": "Ba2RhRuO6", "space_group": "C2/m", "property": "Bader charges", "method": {"name": "r²SCAN, with Bader's analysis of the density", "program": "our DFT code", "known_error": "In our tests on over 100 crystals, our DFT code's and VASP's mean charges of an element differed by 0.01 e in the median, and by about 0.3 e at most, in perchlorates, where our DFT code's match a calculation with all the electrons."}, "notes": ["Sites are numbered by element in the order of the structure's list, and are given only where an element's atoms differ by 0.05 e or more.", "A Bader charge is not an oxidation state: in a salt it's usually smaller, and in an alloy it also counts how the atoms share the space.", "Our own script averages the atoms' charges, and gives any maximum of the density on a bond between two like atoms of a non-metal or metalloid to those atoms.", "The remaining notes are on the crystal's structure and ground state.", "r²SCAN can choose the wrong magnetic order, or give one to a crystal that really has none."], "caution": "The crystal's structure or ground state is in some doubt; see the notes after the results.", "values": {"mean_charges_e": {"Ba": 1.62, "Rh": 1.4, "Ru": 1.96, "O": -1.1}, "charges_of_unlike_sites_e": {"Ru1": 2.06, "Ru2": 1.87, "O1": -1.13, "O2": -1.07, "O3": -1.13, "O4": -1.07}, "mean_basin_volumes_Å3": {"Ba": 21.9, "Rh": 11.2, "Ru": 9.9, "O": 12.1}}, "structure": {"cell": {"a": 9.966, "b": 5.74, "c": 10.118, "beta": 108.07}, "sites": [["Ba", "4i", 0.1202, 0, 0.3739], ["Ba", "4i", 0.294, 0, 0.8664], ["Rh", "4i", 0.4035, 0, 0.2304], ["Ru", "2a", 0, 0, 0], ["Ru", "2d", 0, 0.5, 0.5], ["O", "4i", 0.188, 0, 0.141], ["O", "4i", 0.396, 0, 0.6382], ["O", "8j", 0.0637, 0.2406, 0.8954], ["O", "8j", 0.1209, 0.2697, 0.6271]], "relaxed_in": "r²SCAN", "starting_structure": "a calculated one from the Alexandria database"}, "ground_state": {"method": "r²SCAN", "program": "our DFT code", "energy_above_hull_meV_per_atom": 0, "magnetic_order": "ferrimagnetic"}, "notes_on_the_results": {"notes": ["The remaining notes are on the crystal's structure and ground state.", "The crystal's relaxation began in space group R-3m with 20 atoms in the primitive cell, and didn't keep that symmetry.", "Without a U, the gap in r²SCAN of a compound with moments on an open d shell can be several times too narrow.", "The ground state leaves out spin–orbit coupling, which is strong on Ru, and can change or remove the moments, and with them the order and any gap."]}, "run_times": {"this_property": ["Our DFT code, r²SCAN single point with Bader charges (40 atoms, 100 k-points, spin-polarised): 2.1 min on 16 vCPUs (AMD EPYC)."]}}